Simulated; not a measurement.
{"formula": "Bi4Te3S3", "space_group": "R3m", "property": "band gap", "method": {"name": "HSE06, without phonons or spin–orbit coupling, but for the values that name the coupling", "program": "dft", "known_error": "In our tests on 56 compounds of Tl, Pb or Bi, HSE06 without spin–orbit coupling missed the measured gap by 0.5 eV on average, and was usually too wide."}, "notes": ["The change that spin–orbit coupling makes to the gap is from HSE06 made self-consistent with it.", "In our tests on 16 gaps under 4 eV, HSE06 with the coupling was 0.2 eV narrower than measured on average, and it can be 1 eV narrower in an ionic crystal."], "caution": "Some of these results are doubtful; see the notes after them.", "values": {"band_gap_eV": 0.73, "gap_type": "direct", "valence_top_at": "Γ", "conduction_bottom_at": "Γ", "least_direct_gap_eV": 0.73, "band_gap_with_spin_orbit_eV": 0.0}, "measured": ["Measured on Bi2Te1.5S1.5 (alloy, R-3m): band gap 0.2 eV (ARPES at 10-80 K)."], "structure": {"cell": {"a": 4.197, "c": 59.629}, "sites": [["Bi", "3a", 0, 0, 0], ["Bi", "3a", 0, 0, 0.1012], ["Bi", "3a", 0, 0, 0.4937], ["Bi", "3a", 0, 0, 0.6072], ["Te", "3a", 0, 0, 0.1907], ["Te", "3a", 0, 0, 0.4045], ["Te", "3a", 0, 0, 0.9103], ["S", "3a", 0, 0, 0.3038], ["S", "3a", 0, 0, 0.689], ["S", "3a", 0, 0, 0.7979]], "relaxed_in": "r²SCAN+rVV10", "starting_structure": "a calculated one from the Materials Project"}, "ground_state": {"method": "r²SCAN+rVV10", "program": "dft", "energy_above_hull_meV_per_atom": 14, "band_gap_eV": 0.54, "band_gap_with_spin_orbit_eV": 0.0, "magnetic_order": "none"}, "notes_on_the_results": {"notes": ["With the coupling, any gap is under 0.05 eV."]}, "run_times": {"this_property": ["HSE06 single point with band energies (10 atoms, 49 k-points, bands at 1 k-point): 94 s on 16 vCPUs (AMD EPYC).", "HSE06+SOC single point with band energies, 3 runs (10 atoms, 49 k-points): from 2.7 min (bands at 1 k-point) to 8.8 min (bands at 11 k-points) on 32 vCPUs (AMD EPYC), summing to 20 min.", "Together these used 11 vCPU-hours."]}}